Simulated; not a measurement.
{"material": "ZrCr₂ on AlN(0001)", "family": "contacts to nitride semiconductors", "design": {"semiconductor": "AlN", "face": "(0001)", "contact": "ZrCr2"}, "name": "ZrCr₂ on AlN(0001)", "semiconductor": "AlN", "semiconductor_face": "(0001)", "contact": "ZrCr2", "contact_structure": "relaxed from COD 1524738", "contact_space_group": "Fd-3m", "spin": "none, so any magnetic order is left out", "terminating_element": null, "segregated_element": null, "method": "Periodic cells of alternating semiconductor and contact, each with two interfaces and its own orientation of the contact, which takes the strain. The learned potential PET-MAD chose each cell's endings and arrangement. Our DFT code then relaxed all but the semiconductor's middle in r²SCAN (PAW, 480 eV). A barrier joins r²SCAN's Fermi level to the bulk's HSE06 band edges through the electrostatic potential in that middle, with spin–orbit coupling in the valence edge. It is the named face's, and the interface energy is the mean of that face's and the opposite one's. The interface energy is against the bulk semiconductor and the strained contact, whose strain energy is the learned potential's, at the chemical potentials given, which are in the middle of any range that is left free, and against the pure element for any added atoms. That with no reservoir has each cell at the potentials that favour it least, of those that the two crystals allow. A relaxation has settled once its forces are under 0.12 eV/Å and the next step promises under 0.03 eV, or once they are under 0.35 eV/Å and two steps have gained under 0.03 eV.", "check_against_measurements": {"summary": "This method failed its comparison with measurements on such contacts. Against published electron barriers of 13 contacts on GaN and AlN, it was 1.16 eV off (root mean square), though studies of n-type and p-type layers differ by more than that among themselves. Within one study, the difference between two contacts was 1.00 eV off, which is worse than the 0.42 eV of predicting none. AlGaN₂, BN, most compounds and interface energies are unchecked. That comparison came before the search was made to favour stoichiometric faces, and a rerun of most of its cases was still worse than predicting none. The calculated gaps of GaN and AlN are 3.15 and 5.61 eV, against a measured 3.43 (Liu et al., MRS Proceedings) and 6.02 (Physical Review B 82, 075208, 2010). So these values are this method's, and aren't known to be a real contact's.", "properties": {}}, "notes": ["with one cell, the barrier is that of the arrangement found, and another search could give a different one", "on this polar face the barrier is rough, as the potential's slope in the semiconductor's middle is followed in a straight line to the face", "every interface is clean and at 0 K; the search lets the outer 3 to 4 Å of each crystal mix, which for a reactive metal can take up most or all of the contact, as that may be only 11 Å thick", "the search is short and can miss the lowest arrangement, and the barriers have no image lowering or band bending", "the k-mesh is shifted to leave out the zone's centre, so states at a band's very edge aren't sampled; a negative barrier means that the Fermi level lies in the band, and its size is rough", "VASP supplied the band edges' small steps from the k-mesh to the true extrema, and the spin–orbit shift", "in choosing the cells, any more or less N than a stoichiometric face has was priced at whichever end of the semiconductor's range of chemical potentials favours it least", "the search could add or remove outer atoms, so the element that meets the contact needn't be the one that usually ends this face"], "electron_barrier_eV": 2.96, "hole_barrier_eV": 2.65, "hse06_band_gap_eV": 5.61, "interface_energy_J_per_m2": 2.34, "interface_energy_with_no_reservoir_J_per_m2": 2.34, "values_are": "means over the cells", "cells_without_a_result": 0, "barrier_standard_error_eV": 0.27, "barrier_standard_error_is": "from the 0.27 eV by which such a contact's cells usually scatter", "chemical_potentials_against_the_elements_eV": {"Al": -1.63, "N": -1.63, "Zr": 0.0, "Cr": 0.0}, "cells": [{"contact_face": "(111)", "contact_strains_percent": [-5.6, -5.6], "area_angstrom2": 58.5, "formula": "Al63Cr37N63Zr22", "electron_barrier_eV": 2.96, "hole_barrier_eV": 2.65, "interface_energy_J_per_m2": 2.34, "rough_electron_barrier_at_the_opposite_face_eV": 1.04, "k_mesh": [4, 4, 1], "largest_force_eV_per_angstrom": 0.085, "relaxation_settled": true, "thickest_mixed_layer_angstrom": 0.0, "contact_atoms": 59, "contact_atoms_over_3.6_angstrom_from_the_semiconductors": 45, "structure_from_the_learned_potential": {"lattice_angstrom": [[-1.553, 8.069, 0.0], [-6.212, -5.38, 0.0], [1.176, 4.145, 37.58]], "species": ["Cr", "Cr", "Cr", "Cr", "Cr", "Cr", "Cr", "Cr", "Cr", "Zr", "Zr", "Zr", "Zr", "Cr", "Cr", "Zr", "N", "N", "N", "N", "N", "N", "N", "Al", "Al", "Al", "Al", "Al", "Al", "Al", "N", "N", "N", "N", "N", "N", "N", "Al", "Al", "Al", "Al", "Al", "Al", "Al", "N", "N", "N", "N", "N", "N", "N", "Al", "Al", "Al", "Al", "Al", "Al", "Al", "N", "N", "N", "N", "N", "N", "N", "Al", "Al", "Al", "Al", "Al", "Al", "Al", "N", "N", "N", "N", "N", "N", "N", "Al", "Al", "Al", "Al", "Al", "Al", "Al", "N", "N", "N", "N", "N", "N", "N", "Al", "Al", "Al", "Al", "Al", "Al", "Al", "N", "N", "N", "N", "N", "N", "N", "Al", "Al", "Al", "Al", "Al", "Al", "Al", "N", "N", "N", "N", "N", "N", "N", "Al", "Al", "Al", "Al", "Al", "Al", "Al", "N", "N", "N", "N", "N", "N", "N", "Al", "Al", "Al", "Al", "Al", "Al", "Al", "Zr", "Cr", "Cr", "Zr", "Zr", "Zr", "Zr", "Cr", "Cr", "Cr", "Cr", "Cr", "Cr", "Cr", "Cr", "Cr", "Zr", "Zr", "Zr", "Cr", "Cr", "Cr", "Zr", "Zr", "Zr", "Cr", "Cr", "Cr", "Cr", "Cr", "Cr", "Cr", "Cr", "Cr", "Zr", "Zr", "Zr", "Cr", "Cr", "Cr", "Zr", "Zr", "Zr"], "cartesian_positions_angstrom": [[-6.942, 0.947, -14.456], [-4.133, -2.67, -14.264], [-5.359, -0.792, -14.266], [-3.121, -0.194, -14.215], [-1.668, 4.234, -14.23], [-4.169, 3.653, -14.188], [-2.417, 2.092, -14.135], [-6.396, 3.138, -14.15], [-0.877, 0.22, -13.946], [-6.27, -2.451, -12.402], [-4.671, 1.115, -12.361], [-3.033, -1.763, -12.122], [-1.493, 6.367, -12.057], [-1.614, 0.743, -11.928], [-6.163, 3.522, -11.966], [-3.066, 3.568, -11.875], [-4.683, -2.69, -10.387], [-3.122, -0.044, -10.354], [-6.224, 0.061, -10.36], [-1.552, 8.058, -10.345], [-1.543, 2.672, -10.33], [-3.088, 5.366, -10.311], [-4.639, 2.698, -10.316], [-4.708, -0.888, -9.713], [-6.205, -3.607, -9.657], [-3.098, 1.728, -9.649], [-1.554, -0.901, -9.64], [-4.699, 4.498, -9.643], [-1.488, 4.488, -9.634], [-6.189, 1.814, -9.636], [-4.667, -0.899, -7.831], [-6.209, -3.592, -7.801], [-3.106, 1.784, -7.8], [-1.552, -0.898, -7.792], [-4.665, 4.489, -7.795], [-1.544, 4.479, -7.789], [-6.209, 1.803, -7.784], [-3.115, -0.009, -7.163], [-4.665, -2.683, -7.161], [-1.552, 2.682, -7.159], [-3.104, 5.377, -7.159], [-6.205, 0.003, -7.157], [-4.655, 2.693, -7.155], [-0.001, 0.001, -7.151], [-4.66, -2.689, -5.291], [-6.21, -0.001, -5.289], [-3.11, -0.003, -5.292], [-4.658, 2.69, -5.287], [-0.001, -0.0, -5.284], [-1.552, 2.687, -5.29], [-3.106, 5.379, -5.29], [-6.212, -3.587, -4.661], [-1.553, 4.482, -4.663], [-4.66, -0.898, -4.66], [-6.211, 1.793, -4.662], [-1.554, -0.897, -4.662], [-3.106, 1.792, -4.663], [-4.659, 4.484, -4.662], [-6.212, -3.586, -2.781], [-1.553, 4.483, -2.781], [-4.659, -0.897, -2.781], [-6.212, 1.793, -2.781], [-1.553, -0.897, -2.781], [-3.106, 1.793, -2.781], [-4.659, 4.483, -2.781], [-4.659, -2.69, -2.193], [-6.212, 0.0, -2.193], [-3.106, 0.0, -2.193], [-4.659, 2.69, -2.193], [0.0, 0.0, -2.193], [-1.553, 2.69, -2.193], [-3.106, 5.38, -2.193], [-4.659, -2.69, -0.294], [-6.212, 0.0, -0.294], [-3.106, 0.0, -0.294], [-4.659, 2.69, -0.294], [0.0, 0.0, -0.294], [-1.553, 2.69, -0.294], [-3.106, 5.38, -0.294], [-6.212, -3.586, 0.294], [-1.553, 4.483, 0.294], [-4.659, -0.897, 0.294], [-6.212, 1.793, 0.294], [-1.553, -0.897, 0.294], [-3.106, 1.793, 0.294], [-4.659, 4.483, 0.294], [-6.212, -3.586, 2.193], [-1.553, 4.483, 2.193], [-4.659, -0.897, 2.193], [-6.212, 1.793, 2.193], [-1.553, -0.897, 2.193], [-3.106, 1.793, 2.193], [-4.659, 4.483, 2.193], [-4.659, -2.69, 2.781], [-6.212, 0.0, 2.781], [-3.106, 0.0, 2.781], [-4.659, 2.69, 2.781], [0.0, 0.0, 2.781], [-1.553, 2.69, 2.781], [-3.106, 5.38, 2.781], [-4.655, -2.693, 4.69], [-6.215, -0.002, 4.691], [-3.101, 0.004, 4.692], [-4.656, 2.693, 4.692], [-0.003, -0.0, 4.69], [-1.555, 2.692, 4.691], [-3.109, 5.378, 4.695], [-6.213, -3.584, 5.254], [-1.559, 4.482, 5.265], [-4.656, -0.897, 5.246], [-6.211, 1.796, 5.25], [-1.553, -0.9, 5.265], [-3.105, 1.797, 5.266], [-4.657, 4.483, 5.274], [-4.652, -0.894, 7.149], [-6.209, 1.796, 7.158], [-6.212, -3.582, 7.163], [-1.552, -0.901, 7.192], [-3.106, 1.8, 7.193], [-1.562, 4.479, 7.192], [-4.657, 4.484, 7.211], [-6.204, 0.0, 7.694], [-7.755, 2.697, 7.717], [-3.113, 0.001, 7.726], [-4.671, -2.674, 7.727], [-4.67, 2.682, 7.752], [-1.542, 2.682, 7.752], [-3.103, 5.382, 7.779], [-6.193, -0.012, 9.586], [-7.748, 2.693, 9.623], [-3.121, 0.018, 9.649], [-4.679, -2.647, 9.64], [-1.522, 2.666, 9.688], [-4.698, 2.665, 9.699], [-3.1, 5.388, 9.75], [-4.732, 4.476, 10.194], [-1.471, 4.469, 10.211], [-3.102, 1.791, 10.224], [-1.557, -0.809, 10.215], [-6.267, 1.726, 10.246], [-4.667, -0.85, 10.276], [-6.157, -3.615, 10.297], [-3.13, 5.38, 12.306], [-2.983, 0.044, 12.398], [-6.29, -0.021, 12.514], [-4.677, 2.559, 12.542], [-1.599, 2.636, 12.585], [-4.588, -2.224, 12.882], [-1.567, 7.813, 12.901], [-3.794, 0.577, 14.421], [-6.071, 0.307, 14.674], [-2.264, -1.246, 14.634], [-2.101, 5.204, 14.696], [-1.574, 1.022, 14.732], [-6.76, -1.925, 14.797], [-4.535, 4.648, 14.782], [-5.523, -3.791, 14.838], [-5.496, 2.516, 14.954], [-7.761, 2.026, 16.331], [-3.0, 2.876, 16.113], [-4.557, -1.586, 16.29], [-5.107, 1.124, 16.878], [-6.685, -3.36, 16.996], [-3.548, 5.568, 16.906], [-2.554, 0.212, 17.409], [-5.626, 3.812, 17.485], [-7.175, -0.667, 17.433], [-4.093, 1.995, 18.999], [-5.631, -2.441, 19.103], [-2.542, 6.497, 19.042], [-6.44, 1.575, 19.056], [-1.757, 2.467, 19.055], [-3.295, -2.018, 19.047], [-4.865, -0.216, 19.046], [-6.443, -4.701, 19.099], [-3.281, 4.247, 19.017], [-2.557, 0.221, 20.664], [-5.646, 3.806, 20.623], [-7.173, -0.646, 20.687], [-7.735, 2.062, 21.193], [-3.033, 2.916, 21.129], [-4.626, -1.566, 21.2], [-5.154, 1.148, 21.809], [-6.732, -3.319, 21.99], [-3.515, 5.6, 21.767]]}, "structure_relaxed_in_r2scan": {"lattice_angstrom": [[-1.553, 8.069, 0.0], [-6.212, -5.38, 0.0], [1.237, 4.174, 37.696]], "species": ["Cr", "Cr", "Cr", "Cr", "Cr", "Cr", "Cr", "Cr", "Cr", "Zr", "Zr", "Zr", "Zr", "Cr", "Cr", "Zr", "N", "N", "N", "N", "N", "N", "N", "Al", "Al", "Al", "Al", "Al", "Al", "Al", "N", "N", "N", "N", "N", "N", "N", "Al", "Al", "Al", "Al", "Al", "Al", "Al", "N", "N", "N", "N", "N", "N", "N", "Al", "Al", "Al", "Al", "Al", "Al", "Al", "N", "N", "N", "N", "N", "N", "N", "Al", "Al", "Al", "Al", "Al", "Al", "Al", "N", "N", "N", "N", "N", "N", "N", "Al", "Al", "Al", "Al", "Al", "Al", "Al", "N", "N", "N", "N", "N", "N", "N", "Al", "Al", "Al", "Al", "Al", "Al", "Al", "N", "N", "N", "N", "N", "N", "N", "Al", "Al", "Al", "Al", "Al", "Al", "Al", "N", "N", "N", "N", "N", "N", "N", "Al", "Al", "Al", "Al", "Al", "Al", "Al", "N", "N", "N", "N", "N", "N", "N", "Al", "Al", "Al", "Al", "Al", "Al", "Al", "Zr", "Cr", "Cr", "Zr", "Zr", "Zr", "Zr", "Cr", "Cr", "Cr", "Cr", "Cr", "Cr", "Cr", "Cr", "Cr", "Zr", "Zr", "Zr", "Cr", "Cr", "Cr", "Zr", "Zr", "Zr", "Cr", "Cr", "Cr", "Cr", "Cr", "Cr", "Cr", "Cr", "Cr", "Zr", "Zr", "Zr", "Cr", "Cr", "Cr", "Zr", "Zr", "Zr"], "cartesian_positions_angstrom": [[-7.018, 0.93, -14.415], [-4.106, -2.729, -14.258], [-5.333, -0.836, -14.267], [-3.126, -0.24, -14.231], [-1.64, 4.291, -14.176], [-4.163, 3.595, -14.198], [-2.45, 2.095, -14.181], [-6.46, 3.077, -14.114], [-0.949, 0.19, -14.035], [-6.298, -2.551, -12.475], [-4.678, 1.152, -12.396], [-3.058, -1.788, -12.096], [-1.503, 6.38, -11.992], [-1.565, 0.663, -11.884], [-6.169, 3.485, -11.863], [-3.046, 3.575, -11.882], [-4.671, -2.69, -10.336], [-3.126, -0.036, -10.312], [-6.227, 0.062, -10.26], [-1.555, 8.068, -10.285], [-1.545, 2.668, -10.292], [-3.089, 5.363, -10.267], [-4.637, 2.702, -10.27], [-4.712, -0.886, -9.714], [-6.205, -3.591, -9.67], [-3.104, 1.736, -9.664], [-1.564, -0.908, -9.647], [-4.682, 4.497, -9.647], [-1.496, 4.478, -9.638], [-6.181, 1.812, -9.634], [-4.664, -0.898, -7.796], [-6.209, -3.587, -7.776], [-3.106, 1.784, -7.774], [-1.551, -0.896, -7.765], [-4.662, 4.491, -7.764], [-1.55, 4.478, -7.757], [-6.209, 1.809, -7.75], [-3.115, -0.009, -7.175], [-4.663, -2.682, -7.173], [-1.552, 2.683, -7.172], [-3.104, 5.379, -7.169], [-6.206, 0.004, -7.175], [-4.652, 2.695, -7.166], [0.0, 0.005, -7.164], [-4.66, -2.687, -5.278], [-6.21, 0.001, -5.279], [-3.109, -0.002, -5.28], [-4.655, 2.692, -5.274], [-0.001, 0.002, -5.273], [-1.553, 2.687, -5.278], [-3.105, 5.38, -5.276], [-6.212, -3.585, -4.673], [-1.551, 4.483, -4.677], [-4.66, -0.896, -4.674], [-6.211, 1.794, -4.676], [-1.554, -0.896, -4.675], [-3.105, 1.792, -4.675], [-4.659, 4.485, -4.675], [-6.212, -3.586, -2.781], [-1.553, 4.483, -2.781], [-4.659, -0.897, -2.781], [-6.212, 1.793, -2.781], [-1.553, -0.897, -2.781], [-3.106, 1.793, -2.781], [-4.659, 4.483, -2.781], [-4.659, -2.69, -2.193], [-6.212, 0.0, -2.193], [-3.106, 0.0, -2.193], [-4.659, 2.69, -2.193], [0.0, 0.0, -2.193], [-1.553, 2.69, -2.193], [-3.106, 5.38, -2.193], [-4.659, -2.69, -0.294], [-6.212, 0.0, -0.294], [-3.106, 0.0, -0.294], [-4.659, 2.69, -0.294], [0.0, 0.0, -0.294], [-1.553, 2.69, -0.294], [-3.106, 5.38, -0.294], [-6.212, -3.586, 0.294], [-1.553, 4.483, 0.294], [-4.659, -0.897, 0.294], [-6.212, 1.793, 0.294], [-1.553, -0.897, 0.294], [-3.106, 1.793, 0.294], [-4.659, 4.483, 0.294], [-6.212, -3.586, 2.193], [-1.553, 4.483, 2.193], [-4.659, -0.897, 2.193], [-6.212, 1.793, 2.193], [-1.553, -0.897, 2.193], [-3.106, 1.793, 2.193], [-4.659, 4.483, 2.193], [-4.659, -2.69, 2.781], [-6.212, 0.0, 2.781], [-3.106, 0.0, 2.781], [-4.659, 2.69, 2.781], [0.0, 0.0, 2.781], [-1.553, 2.69, 2.781], [-3.106, 5.38, 2.781], [-4.655, -2.695, 4.673], [-6.218, -0.001, 4.674], [-3.104, 0.004, 4.675], [-4.659, 2.694, 4.675], [-0.005, -0.002, 4.673], [-1.556, 2.693, 4.674], [-3.11, 5.377, 4.677], [-6.215, -3.585, 5.267], [-1.562, 4.483, 5.286], [-4.659, -0.898, 5.26], [-6.211, 1.796, 5.269], [-1.555, -0.904, 5.28], [-3.109, 1.799, 5.28], [-4.656, 4.482, 5.296], [-4.658, -0.897, 7.139], [-6.212, 1.794, 7.156], [-6.216, -3.583, 7.152], [-1.555, -0.906, 7.178], [-3.113, 1.803, 7.178], [-1.568, 4.482, 7.189], [-4.654, 4.479, 7.209], [-6.205, -0.004, 7.74], [-7.762, 2.696, 7.751], [-3.116, 0.001, 7.747], [-4.672, -2.677, 7.763], [-4.674, 2.677, 7.802], [-1.548, 2.681, 7.782], [-3.106, 5.385, 7.832], [-6.19, -0.021, 9.606], [-7.755, 2.704, 9.627], [-3.12, 0.023, 9.621], [-4.678, -2.661, 9.64], [-1.532, 2.664, 9.685], [-4.707, 2.655, 9.725], [-3.102, 5.397, 9.781], [-4.738, 4.474, 10.272], [-1.467, 4.453, 10.282], [-3.098, 1.782, 10.288], [-1.563, -0.777, 10.285], [-6.294, 1.716, 10.304], [-4.644, -0.864, 10.33], [-6.164, -3.603, 10.339], [-3.139, 5.395, 12.349], [-2.985, 0.023, 12.589], [-6.391, -0.046, 12.622], [-4.647, 2.576, 12.606], [-1.59, 2.612, 12.723], [-4.594, -2.193, 13.011], [-1.553, 7.783, 13.058], [-3.755, 0.63, 14.617], [-6.037, 0.305, 14.773], [-2.238, -1.242, 14.738], [-2.084, 5.168, 14.783], [-1.555, 1.041, 14.907], [-6.787, -1.919, 14.917], [-4.476, 4.612, 14.852], [-5.511, -3.78, 14.958], [-5.471, 2.531, 14.969], [-7.709, 2.024, 16.417], [-2.998, 2.898, 16.313], [-4.529, -1.59, 16.375], [-5.064, 1.121, 17.018], [-6.663, -3.347, 17.113], [-3.527, 5.588, 17.015], [-2.527, 0.212, 17.533], [-5.597, 3.803, 17.578], [-7.143, -0.653, 17.534], [-4.068, 2.009, 19.142], [-5.611, -2.454, 19.181], [-2.511, 6.508, 19.141], [-6.393, 1.578, 19.178], [-1.742, 2.477, 19.167], [-3.274, -2.025, 19.148], [-4.84, -0.221, 19.156], [-6.416, -4.7, 19.191], [-3.261, 4.262, 19.142], [-2.53, 0.214, 20.777], [-5.624, 3.818, 20.751], [-7.157, -0.646, 20.798], [-7.692, 2.044, 21.286], [-3.018, 2.918, 21.253], [-4.613, -1.562, 21.269], [-5.104, 1.157, 21.933], [-6.702, -3.348, 22.037], [-3.508, 5.614, 21.902]]}}], "run_times": ["structure search with the learned potential PET-MAD (185 atoms): 1,046 s on 16 vCPUs (AMD EPYC).", "r²SCAN relaxation in our DFT code (185 atoms): 235 s on 16 vCPUs (AMD EPYC).", "r²SCAN single point in our DFT code (185 atoms): 2,069 s on 16 vCPUs (Intel Xeon)."]}